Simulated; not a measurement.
{"formula": "K4Mn3Cl10", "space_group": "I4/mmm", "property": "relaxed structure and formation energy", "method": {"name": "r²SCAN+U+rVV10 (U = 1.7 eV on Mn)", "program": "dft", "known_error": "On oxides and halides with a U in our tests, it missed measured formation enthalpies by 0.03 eV per atom and volumes by 2% on average. Its competing phases and elements may have used any of our builds. Put on one zero, their energies agreed within 0.13 meV per atom in nine of ten, but about one magnetic run in fifty ended in another state."}, "notes": ["A learned potential took the relaxation's first steps, and DFT finished it. No distortion of lower symmetry was looked for, except any that an order of spins or orbitals brings, so the crystal may be unstable against one.", "The hull is built from a list of measured and predicted phases of these elements, in the same method. Most of those were relaxed by a learned potential and then loosely by DFT, which in a few left the potential's cell as it was.", "The energies of the metals with a U, and of O₂, F₂ and Cl₂, each have a shift that is fitted to measured formation enthalpies.", "A label such as K1 counts that element's sites, in the structure's order.", "The formation energy is relative to bcc K, Mn's fitted energy and Cl₂'s fitted energy.", "Our list of phases has no other structure of this formula, so none was compared.", "Its gap is called direct or indirect in the zone of the magnetic cell, which is twice as large as the crystal's primitive cell and folds its bands.", "In our tests on five chlorides and bromides, the gap in r²SCAN with a U was up to 1.5 eV too narrow.", "r²SCAN+U+rVV10 can choose the wrong magnetic order, or give one to a crystal that really has none."], "values": {"formation_energy_eV_per_atom": -1.936, "energy_above_hull_meV_per_atom": 21, "band_gap_eV": 4.64, "gap_is_direct": false, "least_direct_gap_eV": 4.73, "density_g_per_cm3": 2.54, "volume_Å3_per_atom": 25.98, "magnetic_order": "antiferromagnetic", "kind_of_order_is_decided_in_this_method": true, "net_moment_μB_per_formula_unit": 0.0, "dimensions_of_bonding": 3, "is_polar": false, "nearest_neighbours_Å": {"Mn–Cl": 2.46, "K–Cl": 3.06}, "neighbours": {"K1": "9 Cl (1 at 3.06, 4 at 3.28 and 4 at 3.57 Å)", "K2": "12 Cl (4 at 3.48, 4 at 3.54 and 4 at 3.55 Å) [KCl₁₂ cuboctahedron]", "Mn1 and Mn2": "6 Cl at 2.46 to 2.57 Å [MnCl₆ octahedron, angles 87 to 93°]", "Cl1, Cl2 and Cl4": "2 Mn at 2.50 to 2.57 Å (174 to 180° apart) and 4 K at 3.28 to 3.55 Å", "Cl3": "1 Mn at 2.46 Å and 5 K (1 at 3.06 and 4 at 3.57 Å)"}, "lowest_mixture_of_other_formulas": [{"formula": "KMnCl3", "space_group": "Pnma", "share_of_atoms": 0.784, "formation_energy_eV_per_atom": -1.919, "structure_is_from": "the Materials Project"}, {"formula": "K4MnCl6", "space_group": "R-3c", "share_of_atoms": 0.216, "formation_energy_eV_per_atom": -2.097, "structure_is_by_analogy": true}], "energy_above_that_mixture_meV_per_atom": 21}, "structure": {"cell": {"a": 5.002, "c": 35.308}, "sites": [["K", "4e", 0, 0, 0.3], ["K", "4e", 0, 0, 0.4315], ["Mn", "2a", 0, 0, 0], ["Mn", "4e", 0, 0, 0.1436], ["Cl", "4c", 0, 0.5, 0], ["Cl", "4e", 0, 0, 0.0709], ["Cl", "4e", 0, 0, 0.2134], ["Cl", "8g", 0, 0.5, 0.1397]], "relaxed_in": "r²SCAN+U+rVV10 (U = 1.7 eV on Mn)", "before_relaxation": {"source": "a calculated one from the Alexandria database", "space_group": "I4/mmm", "cell": {"a": 5.062, "c": 35.76}, "sites": [["K", "4e", 0, 0, 0.2998], ["K", "4e", 0, 0, 0.4319], ["Mn", "2a", 0, 0, 0], ["Mn", "4e", 0, 0, 0.1432], ["Cl", "4c", 0, 0.5, 0], ["Cl", "4e", 0, 0, 0.0705], ["Cl", "4e", 0, 0, 0.2121], ["Cl", "8g", 0, 0.5, 0.1399]]}}, "notes_on_the_results": {"notes": ["Through its 6 Cl, Mn1 shares corners with 6 Mn (Mn–Cl–Mn 180°). Through its 6 Cl, Mn2 shares corners with 5 Mn (Mn–Cl–Mn 174 to 180°). That count leaves out K.", "The relaxed crystal is itself among the listed phases, one from Alexandria.", "Occupations of the d shells' natural orbitals, out of 1 for each spin, with U = 1.7 eV on Mn: Mn1, majority 1.00 × 3, 0.99 × 2 and minority 0.10 × 2, 0.03 × 3; Mn2, majority 1.00 × 3, 0.99 × 2 and minority 0.10 × 2, 0.03 × 3."]}, "run_times": {"relaxation_and_ground_state": ["The learned potential PET-OMat, first guess at the structure, which DFT may not use (17 atoms): 11 s on 4 vCPUs (Intel Xeon).", "r²SCAN+U+rVV10 single point, 6 runs (17 atoms, spin-polarised): from 10 s (25 k-points, light settings) to 46 s (128 k-points) on 4 vCPUs (Intel Xeon), summing to 2.5 min.", "r²SCAN+U+rVV10 single point, 9 runs (spin-polarised): from 6 s (17 atoms, 64 k-points, light settings) to 37 s (34 atoms, 36 k-points, light settings) on 16 vCPUs, summing to 2.6 min.", "r²SCAN+U+rVV10 relaxation (17 atoms, 25 k-points, spin-polarised, 5 steps): 31 s on 4 vCPUs (Intel Xeon 6975P-C).", "r²SCAN+U+rVV10 single point with band energies, 2 runs (34 atoms, 60 k-points, spin-polarised): 58 s (bands at 27 k-points) and 58 s (bands at 35 k-points) on 16 vCPUs.", "r²SCAN+U+rVV10 single point with band energies (34 atoms, 60 k-points, bands at 10 k-points, spin-polarised): 4 s on one H100 GPU.", "Together these used 86 vCPU-minutes and 4 s of an H100."]}}